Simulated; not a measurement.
{"formula": "Zr5CuSn3", "space_group": "P6_3/mcm", "property": "pair of antisites", "of": {"defect": "Cu and Sn on each other's sites", "charge": 0}, "method": {"name": "r²SCAN supercell, relaxed in a fixed cell", "program": "dft", "known_error": "It wasn't checked against measurement; in our tests larger cells changed it by up to 0.52 eV, and may change it by more where the two atoms aren't neighbours or leave their sites."}, "notes": ["Two nearby atoms of unlike elements, from among Cu, Sn and Zr, were exchanged in a supercell of 54 atoms that repeats every 10.5 Å, and all atoms were relaxed in the fixed cell.", "An element's sites are numbered in the order in which the structure lists them.", "The values leave out spin–orbit coupling."], "values": {"energy_to_exchange_two_nearby_atoms_eV": 1.47}, "structure": {"cell": {"a": 8.651, "c": 5.869}, "sites": [["Zr", "4d", "1/3", "2/3", 0], ["Zr", "6g", 0.2616, 0, 0.25], ["Cu", "2b", 0, 0, 0], ["Sn", "6g", 0.6136, 0, 0.25]], "relaxed_in": "r²SCAN", "starting_structure": "a calculated one from the Materials Project"}, "ground_state": {"method": "r²SCAN", "program": "dft", "energy_above_hull_meV_per_atom": 0, "magnetic_order": "none"}, "notes_on_the_results": {"notes": ["The cheapest pair is Cu–Sn (3.65 Å), whose exchange takes 1.47 eV.", "The mean distance to the atoms that were nearest to each site goes from 2.76 to 2.84 Å with Sn on Cu's site (6 Zr and 2 Cu, which end at 2.80 to 2.97 Å) and from 3.05 to 2.97 Å with Cu on Sn's site (9 Zr, which end at 2.81 to 3.13 Å).", "One Zr lies 7.7 Å away, about as far as the supercell reaches, yet its bond to one Cu, which is 5.5 Å from the defect, goes from 2.70 to 2.80 Å. So the distortion may be that of the defect and its copies together, and a lone one's may differ. A learned potential (PET-OMat) gave DFT its first guesses, and found no other low minimum by pushing the atoms around this pair, leaving aside any in which it goes back. Also relaxed: Cu–Zr2 (2.70 Å), 0.53 eV higher. That comparison is only on the relaxation's coarser k-points. Further pairs were relaxed only with that potential, which puts Sn–Zr1 (3.06 Å), Sn–Zr2 (2.95 Å), Cu–Zr1 (4.99 Å) and 2 more higher, though it can misrank them."]}, "run_times": {"this_property": ["The learned potential PET-OMat, relaxations of a supercell with an antisite pair (54 atoms, 7 defect positions): 35 s on 16 vCPUs (AMD EPYC).", "r²SCAN relaxation in a fixed cell, 3 runs (54 atoms, 3×3×3 k-mesh): from 52 s (6 steps) to 95 s (7 steps) on 16 vCPUs (AMD EPYC), summing to 3.4 min.", "r²SCAN single point, 6 runs: from 19 s (18 atoms, 384 k-points) to 3.2 min (54 atoms, 3×3×3 k-mesh, spin-polarised) on 16 vCPUs (AMD EPYC), summing to 14 min.", "r²SCAN single point (18 atoms, 81 k-points): 19 s on 4 vCPUs (AMD EPYC).", "Together these used 4.8 vCPU-hours.", "Its runs, timed or not, include those on the perfect crystal."]}}